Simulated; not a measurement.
{"material": "amorphous Ti₆₉Al₂₅B₆", "nominal_atomic_percent": {"Al": 25.0, "B": 6.0, "Ti": 69.0}, "how_its_cells_were_made": "The learned potential PET-MAD-S 1.6 cooled 6 melts of about 100 atoms (starting temperature 2900 to 3100 K) at 79 to 250 K/ps, with its pressure corrected to DFT's, to 45% of their starting temperature, and then to 300 K in a few ps. VASP, in r²SCAN at one k-point, without spin, then relaxed each glass's atoms and volume at 0 K. So fast a quench leaves more disorder than a real glass has, and the composition may really crystallise or unmix.", "cell": "Number 1 of 6. One cell's values scatter about the glass's.", "atoms_in_the_cell": {"Al": 24, "B": 6, "Ti": 67}, "structure": {"method": "A learned potential's quench, relaxed in r²SCAN by VASP.", "cubic_cell_side_angstrom": 11.632, "positions_angstrom": {"Al": [[8.64, 11.29, 3.8], [3.01, 6.78, 9.03], [5.06, 8.3, 9.54], [0.02, 5.75, 9.36], [1.93, 9.65, 6.05], [5.5, 8.55, 2.34], [7.01, 11.19, 7.01], [5.36, 8.91, 6.92], [9.3, 7.55, 1.05], [1.29, 7.3, 1.12], [7.92, 9.73, 1.78], [2.78, 2.46, 7.02], [8.54, 2.2, 3.25], [8.47, 2.51, 7.96], [9.5, 6.15, 5.16], [10.77, 5.55, 0.3], [8.65, 1.88, 11.47], [9.95, 7.4, 7.75], [11.27, 10.49, 5.3], [1.53, 5.59, 4.45], [1.73, 2.91, 4.35], [4.17, 2.13, 4.84], [4.78, 1.22, 11.39], [5.96, 5.86, 1.93]], "B": [[4.37, 0.06, 4.09], [0.35, 10.96, 2.94], [0.32, 3.78, 11.29], [7.4, 5.62, 4.77], [6.34, 4.95, 5.99], [6.83, 7.04, 8.99]], "Ti": [[4.76, 9.98, 0.04], [0.42, 10.63, 9.88], [3.25, 7.06, 3.02], [8.7, 4.89, 2.87], [6.71, 9.75, 4.58], [6.54, 2.61, 1.42], [9.36, 0.69, 6.23], [5.86, 11.41, 2.32], [0.17, 9.79, 0.93], [5.45, 11.13, 9.17], [9.9, 3.72, 10.02], [2.05, 0.15, 4.42], [8.44, 0.21, 9.29], [10.9, 4.06, 4.33], [0.99, 1.38, 2.08], [3.05, 9.85, 8.4], [5.9, 2.68, 6.94], [5.45, 6.86, 4.8], [4.12, 7.15, 0.32], [0.9, 8.17, 8.14], [4.54, 4.03, 0.35], [5.14, 6.07, 7.57], [2.11, 5.32, 11.06], [6.15, 3.84, 3.93], [9.4, 9.95, 11.05], [4.18, 11.6, 6.56], [0.03, 7.63, 5.59], [1.59, 5.1, 7.21], [7.05, 11.29, 11.36], [10.27, 10.07, 8.06], [11.01, 1.23, 3.99], [3.64, 4.29, 2.9], [2.94, 7.25, 6.12], [11.59, 2.57, 6.47], [2.28, 8.9, 10.86], [10.22, 4.68, 7.39], [11.12, 8.08, 10.52], [3.92, 4.69, 5.6], [1.2, 8.83, 3.54], [11.46, 1.49, 11.14], [10.73, 1.24, 8.6], [6.88, 7.98, 11.47], [11.08, 6.61, 2.96], [2.34, 2.65, 0.01], [6.48, 0.97, 4.74], [5.71, 5.64, 10.34], [7.9, 7.46, 3.45], [9.97, 0.17, 1.5], [7.92, 4.82, 0.22], [2.96, 10.01, 2.15], [2.35, 11.56, 0.26], [8.97, 9.14, 5.8], [8.35, 3.7, 5.57], [7.51, 4.83, 8.3], [1.12, 4.44, 1.94], [1.05, 0.19, 7.24], [7.69, 9.16, 8.81], [4.1, 9.48, 4.48], [3.81, 1.55, 2.29], [10.41, 3.11, 1.42], [2.84, 0.87, 9.32], [8.85, 6.58, 9.99], [7.52, 6.99, 6.69], [3.85, 3.82, 9.19], [1.03, 3.13, 9.14], [6.51, 2.81, 10.07], [10.24, 9.29, 3.13]]}}, "density": {"method": "The volume that VASP's r²SCAN gave after the learned potential's quench.", "known_error": "Against 31 measured amorphous metals it was 3% high on average, and its root-mean-square error in a change was 9%.", "g_per_cm3": 4.14}, "resistivity": {"method": "Calculated by the Kubo–Greenwood formula, in r²SCAN without spin, by our plane-wave PAW DFT code, at 500 eV on a shifted 3×3×3 mesh. The formula's delta function is broadened to a half-width of 0.1 eV at 1/e of its height. The conductivity is averaged over the axes. The structure is VASP's relaxed one, with no thermal motion, so the temperature enters only by the Fermi function. Spin–orbit coupling, localisation beyond the cell, and a real sample's impurities, voids and surfaces are left out.", "known_error": "It narrowly missed our bar on 93 measured amorphous metals with under 40% of Mn, Fe and Co. It was about 10% low on average, and the root-mean-square error of the logarithm was 26% (32% among films), against 53% for one constant. By a split made afterwards, the 71 that are based on transition metals give 21% against 28%, with 83% of clearly different pairs in the right order, where our bar is 85%. All ten that measure over 300 µΩ cm came out at 0.4 to 0.7 of that. Only one of the 93 held nitrogen, and none was a boride or phosphide of an early transition metal.", "cautions": ["Some of these results are doubtful; see the notes after them."], "at_300_k_microohm_cm": 231.0, "at_other_broadenings_microohm_cm": {"0.05 eV": 239.0, "0.2 eV": 213.0, "0.4 eV": 191.0}, "notes_on_the_results": {"cautions": ["In this cell, the program found no broadening at which the conductivity is level at 300 K.", "The ten checked alloys that were calculated at over 200 µΩ cm came out at 0.5 to 1.4 of their measured values, and mostly too low."]}}, "density_of_states": {"method": "Our sums over the same levels, in r²SCAN without spin, by our plane-wave PAW DFT code, each broadened by exp(−x²/s²) with s = 0.15 eV, and counting both spins.", "known_error": "It wasn't checked against measurements. A measured Sommerfeld coefficient is larger than the bare one, by the electrons' coupling to vibrations and spins.", "at_the_fermi_level_per_ev_and_atom": 0.9}, "run_times": ["r²SCAN ground state and Kubo–Greenwood sums in our DFT code (97 atoms): 170 s on 16 vCPUs (AMD EPYC)."]}